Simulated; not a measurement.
{"formula": "La2(HPO3)3·2H2O", "space_group": "P-1", "property": "Bader charges", "method": {"name": "r²SCAN, with Bader's analysis of the density", "program": "our DFT code", "known_error": "In our tests on over 100 crystals, our DFT code's and VASP's mean charges of an element differed by 0.01 e in the median, and by about 0.3 e at most, in perchlorates, where our DFT code's match a calculation with all the electrons."}, "notes": ["Sites are numbered by element in the order of the structure's list, and are given only where an element's atoms differ by 0.05 e or more.", "A Bader charge is not an oxidation state: in a salt it's usually smaller, and in an alloy it also counts how the atoms share the space.", "Our own script averages the atoms' charges, and gives any maximum of the density on a bond between two like atoms of a non-metal or metalloid to those atoms.", "The remaining notes are on the crystal's structure and ground state.", "The gap in r²SCAN is typically 20 to 30% too narrow, by our tests."], "values": {"mean_charges_e": {"La": 2.34, "H": 0.1, "P": 3.67, "O": -1.49}, "charges_of_unlike_sites_e": {"H1": 0.64, "H2": 0.61, "H3": 0.64, "H4": 0.6, "H5": -0.58, "H6": -0.6, "H7": -0.58, "O1": -1.55, "O2": -1.54, "O3": -1.24, "O4": -1.26, "O5": -1.54, "O6": -1.55, "O7": -1.55, "O8": -1.55, "O9": -1.55, "O10": -1.54, "O11": -1.55}, "mean_basin_volumes_Å3": {"La": 17.9, "H": 5.8, "P": 3.7, "O": 16.2}}, "structure": {"cell": {"a": 8.2, "b": 8.379, "c": 9.477, "alpha": 62.4, "beta": 68.06, "gamma": 75.33}, "sites": [["La", "2i", 0.0978, 0.0704, 0.1384], ["La", "2i", 0.3098, 0.7227, 0.5094], ["H", "2i", -0.026, 0.4762, 0.8701], ["H", "2i", 0.0671, 0.3905, 0.6113], ["H", "2i", 0.2608, 0.3277, 0.6034], ["H", "2i", 0.1714, 0.6117, 0.964], ["H", "2i", 0.2423, 0.3417, 0.3397], ["H", "2i", 0.4246, 0.5806, 0.1072], ["H", "2i", 0.4587, 0.8757, 0.8391], ["P", "2i", 0.1238, 0.2159, 0.3949], ["P", "2i", 0.3302, 0.9727, 0.7583], ["P", "2i", 0.5069, 0.3259, 0.8399], ["O", "2i", -0.0089, 0.8112, 0.4279], ["O", "2i", -0.0042, 0.7051, 0.7204], ["O", "2i", 0.0646, 0.6402, 0.0406], ["O", "2i", 0.1737, 0.4348, 0.5946], ["O", "2i", 0.1669, 0.0238, 0.884], ["O", "2i", 0.2273, 0.0472, 0.372], ["O", "2i", 0.2722, 0.8461, 0.7142], ["O", "2i", 0.3355, 0.2609, 0.9726], ["O", "2i", 0.3493, 0.8226, 0.1909], ["O", "2i", 0.4087, 0.1412, 0.6109], ["O", "2i", 0.4817, 0.4597, 0.6694]], "relaxed_in": "r²SCAN", "starting_structure": "a calculated one from the Materials Project"}, "ground_state": {"method": "r²SCAN", "program": "our DFT code", "energy_above_hull_meV_per_atom": 31, "magnetic_order": "none"}, "run_times": {"this_property": ["Our DFT code, r²SCAN single point with Bader charges (46 atoms, 80 k-points): 39 s on 16 vCPUs (AMD EPYC)."]}}